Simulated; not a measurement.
{"formula": "Cr2Fe3Al3", "space_group": "Immm", "property": "plasma frequency and Fermi velocity", "method": {"name": "r²SCAN", "program": "The DFT code and BoltzTraP2 26.3.1", "known_error": "In our tests on 28 metals, its plasma frequencies missed the measured ones by 13% in the median and were mostly too high, most of all in the magnets Fe and FeSn, at 1.7 and 2.6 times the measured."}, "notes": ["BoltzTraP2 interpolated the bands from 1314 irreducible k-points. The sums over the Fermi surface are at 300 K, without spin–orbit coupling. The plasma frequency is Drude's, unscreened. All electrons are taken to have one mean free path λ, which isn't calculated. Correlations that make electrons heavier are left out.", "These are the figures of the magnetic order that is given, and can change much with that order.", "The remaining notes are on the crystal's structure and ground state.", "r²SCAN puts the magnetic metals Cr, Fe and Co too low in energy beside many of their compounds, so one that has been made can seem unstable, most of all where that element is among its competing phases.", "r²SCAN can give a metal moments that are too large, or that the real one lacks, and can choose the wrong order."], "structure": {"cell": {"a": 2.882, "b": 4.065, "c": 16.775}, "sites": [["Cr", "4i", 0, 0, 0.2544], ["Fe", "2a", 0, 0, 0], ["Fe", "4j", 0.5, 0, 0.373], ["Al", "2c", 0.5, 0.5, 0], ["Al", "4j", 0.5, 0, 0.1217]], "relaxed_in": "r²SCAN", "starting_structure": "a calculated one from the Alexandria database"}, "values": {"plasma_frequency_eV": 2.33, "rms_fermi_velocity_1e5_m_per_s": 2.22, "resistivity_times_mean_free_path_1e-16_ohm_m2": 21.5, "lowest_plasma_frequency_eV": 1.19, "highest_plasma_frequency_eV": 3.04, "resistivity_times_mean_free_path_along_best_axis_1e-16_ohm_m2": 12.7, "resistivity_times_mean_free_path_along_worst_axis_1e-16_ohm_m2": 83.8}, "ground_state": {"method": "r²SCAN", "program": "dft", "energy_above_hull_meV_per_atom": 142, "magnetic_order": "antiferromagnetic"}, "notes_on_the_results": {"notes": ["The plasma frequency is 3.04 eV along a, 2.37 along b and 1.19 along c, with a root mean square of 2.33. On their own k-mesh, these sums have 0.52 states per eV and atom at the Fermi level.", "The resistivity times λ is 12.7 × 10⁻¹⁶ Ω m² along a, 20.5 along b and 83.8 along c, with a harmonic mean of 21.5."]}, "run_times": {"this_property": ["r²SCAN single point with band energies, 10 runs (16 atoms, 480 k-points, spin-polarised): from 34 s (bands at 84 k-points) to 1.8 min (bands at 320 k-points) on 16 vCPUs, summing to 11 min.", "BoltzTraP2, band interpolation and Boltzmann transport, 4 runs (16 atoms, 22 bands): from 7 s (84 irreducible k-points) to 19 s (1,314 irreducible k-points) on 4 vCPUs (AMD EPYC), summing to 43 s.", "Together these used 2.9 vCPU-hours."]}}